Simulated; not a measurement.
{"formula": "Zr2CoP", "space_group": "P2_1/m", "property": "surface energy and work function", "of": {"face": "(1 0 -1)", "termination": "2 Zr, with CoP at 0.68 Å beneath it as cut"}, "method": {"name": "r²SCAN on a slab", "program": "dft", "known_error": "In our r²SCAN tests on four faces of Fe and Ni, work functions were 0.25 to 1.0 eV too low, and Fe's mean surface energy matched measurement; other magnets' are untested."}, "notes": ["Those differ slightly, which adds to the error of any difference between the runs, and can by itself fail a check.", "The slab was started in the crystal's magnetic order, and no other was tried at the face.", "The surface stress is rough: in our test on one face of a metal, it went from 0.8 to 1.9 N/m with the mesh and the thickness.", "The moments are sizes, for each element's outermost atoms, however deep those lie. Each is within a sphere whose radius is about 0.4 of its atom's shortest bond, so a change in that bond at the face changes the value by that alone.", "The cut breaks 29.3 Zr–Zr (3.26 to 3.43 Å), 7.3 Zr–Co (2.76 Å) and 7.3 Zr–P (2.78 Å) bonds per nm², for the two new faces together.", "The slab is bare and stoichiometric. A learned potential (PET-OMat) chose its cut and starting positions, from which r²SCAN relaxed it. A reconstruction may have been missed, and no other thickness was tried.", "The remaining notes are on the crystal's structure and ground state.", "r²SCAN puts the magnetic metals Cr, Fe and Co too low in energy beside many of their compounds, so one that has been made can seem unstable, most of all where that element is among its competing phases."], "caution": "The crystal's structure or ground state is in some doubt; see the notes after the results.", "values": {"surface_energy_J_per_m2": 1.56, "work_function_eV": 3.16, "tensile_surface_stress_averaged_over_directions_N_per_m": 1.8, "outer_atoms_move_out_from_slab_middle_A": {"Zr": -0.1}, "moment_within_spheres_of_topmost_atoms_μB": {"Co": 0.12}, "their_moment_within_spheres_in_the_crystal_μB": {"Co": 0.82}}, "structure": {"cell": {"a": 5.245, "b": 3.634, "c": 7.455, "beta": 109.98}, "sites": [["Zr", "2e", 0.2051, 0.25, 0.42], ["Zr", "2e", 0.7247, 0.25, 0.936], ["Co", "2e", 0.1414, 0.25, 0.7889], ["P", "2e", 0.6408, 0.25, 0.2888]], "relaxed_in": "r²SCAN", "starting_structure": "a calculated one from the Materials Project", "slab": {"atoms": 48, "thickness_A": 14.7, "surface_cell": {"a": 7.27, "b": 8.34, "gamma": 64.1}}}, "ground_state": {"method": "r²SCAN", "program": "dft", "energy_above_hull_meV_per_atom": 12, "magnetic_order": "antiferromagnetic"}, "notes_on_the_results": {"notes": ["The remaining notes are on the crystal's structure and ground state.", "DFT often gives a metal weak moments that the real one lacks, so this one's may not be real."]}, "run_times": {"this_property": ["The learned potential PET-OMat, first guess at the structure, which DFT may not use (16 atoms): 7 s on 4 vCPUs (Intel Xeon).", "The learned potential PET-OMat, screening and relaxations of candidate slabs, 3 runs (at most 96 atoms): from 49 s (1 face) to 4.2 min (13 faces) on 16 vCPUs, summing to 5.9 min.", "r²SCAN relaxation in a fixed cell, 3 runs (spin-polarised, cell with vacuum, 6 steps): from 2.0 min (32 atoms, 36 k-points) to 4.3 min (48 atoms, 25 k-points) on 16 vCPUs (AMD EPYC), summing to 9.8 min.", "r²SCAN single point, 6 runs (spin-polarised): from 1.7 min (16 atoms, 810 k-points) to 6.7 min (48 atoms, 64 k-points, cell with vacuum) on 16 vCPUs (AMD EPYC), summing to 20 min.", "r²SCAN relaxation in a fixed cell (32 atoms, 36 k-points, spin-polarised, cell with vacuum, 7 steps): 19 min on 16 vCPUs (AMD EPYC).", "Together these used 14 vCPU-hours.", "These runs were for 3 cuts of its faces together."]}}